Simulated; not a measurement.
{"formula": "Ti6C3O2N", "space_group": "C2/m", "property": "orbital make-up of the electronic states", "method": {"name": "r²SCAN, with Löwdin's projections of the states", "program": "our DFT code", "known_error": "In our tests on 61 crystals, our DFT code and VASP agreed within 0.05 eV on a centre and 1 point on a share nine times in ten, but another choice of orbitals often changes a share by 10 to 60% of itself, and typically moves a centre by 0.1 eV, or by 0.3 for an early metal's d and 0.7 for a metal's p."}, "notes": ["Our DFT code projects the states on free atoms' orbitals, made orthogonal by Löwdin's method, and our own script averages over energy, so counts and shares are approximate.", "A shell's centre is the mean energy of the middle 80% of its filled states, over all its element's atoms, and its marks are the means around their 10% and 90% points. Its count includes its share of the bonds, so a formally empty shell has one too.", "What a shell has below the lowest energy that is counted, as in the 2s bands of N, O and F, is left out, so its count can be short.", "Energies are from the Fermi level, and states are counted down to −12 eV. A shell may have gaps between its marks, so its centre is a mean and needn't be a level. Weight in a distant band can pull a mark far out, and the centre too.", "Densities of states are of both spins, and are converged to about 5%, except beside narrow peaks and in dips. Those at the Fermi level are averaged over about 0.1 eV, so beside a steep edge they take in its tail.", "The rest of the states lies in shells that aren't named, such as most elements' outer s, or in no orbital, as between the atoms. Most metals' empty p shells aren't projected on, so their neighbours' counts and shares take in part of that weight."], "structure": {"cell": {"a": 5.243, "b": 9.084, "c": 5.297, "beta": 109.3}, "sites": [["Ti", "4i", 0.2666, 0, 0.7597], ["Ti", "8j", 0.2503, 0.1611, 0.2329], ["C", "2a", 0, 0, 0], ["C", "4g", 0, 0.3325, 0], ["O", "4h", 0, 0.1663, 0.5], ["N", "2d", 0, 0.5, 0.5]], "relaxed_in": "r²SCAN", "starting_structure": "a calculated one from the Alexandria database"}, "values": {"filled_shells": {"Ti 3d": {"electrons_per_atom": 2.6, "centre_eV": -3.7, "lower_mark_eV": -8.0, "upper_mark_eV": -0.5}, "C 2p": {"electrons_per_atom": 3.4, "centre_eV": -3.94, "lower_mark_eV": -5.7, "upper_mark_eV": -2.8}, "O 2p": {"electrons_per_atom": 5.0, "centre_eV": -6.61, "lower_mark_eV": -7.6, "upper_mark_eV": -4.3}, "N 2p": {"electrons_per_atom": 4.2, "centre_eV": -5.16, "lower_mark_eV": -6.6, "upper_mark_eV": -3.4}}, "states_at_the_fermi_level_per_eV_per_atom": 0.31, "mean_states_per_eV_per_atom_in_ranges_from_the_fermi_level": {"−1.5 to 0 eV": 0.25, "−0.3 to 0 eV": 0.34, "0 to 0.3 eV": 0.31, "0 to 1.5 eV": 0.51}, "shares_at_the_fermi_level_percent": {"Ti 3d": 88, "O 2p": 4, "C 2p": 4, "N 2p": 2, "the rest": 2}, "states_at_the_fermi_level_per_eV_per_atom_of_its_element": {"Ti 3d": 0.54, "C 2p": 0.05, "O 2p": 0.082, "N 2p": 0.069}}, "ground_state": {"method": "r²SCAN", "program": "our DFT code", "energy_above_hull_meV_per_atom": 0, "magnetic_order": "none"}, "notes_on_the_results": {"notes": ["Within 1.5 eV of the Fermi level the density of states, per eV and atom and averaged over about 0.1 eV, is highest (0.87) at the upper end of that range. Within 1.5 eV of the Fermi level it is lowest (0.10) at the lower end of that range."]}, "run_times": {"this_property": ["Our DFT code, r²SCAN single point with density of states (12 atoms, 448 k-points, 2,925-point k-mesh for the density of states): 37 s on 16 vCPUs (AMD EPYC)."]}}